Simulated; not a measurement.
{"formula": "ScAlCO", "space_group": "P6_3mc", "property": "effective masses", "method": {"name": "r²SCAN without spin–orbit coupling or phonons, as the bare bands' conductivity masses, averaged over each edge's carriers at 300 K", "program": "The DFT code and BoltzTraP2 26.3.1", "known_error": "In our tests against HSE06 with spin–orbit coupling, r²SCAN's mean masses were 8% off for the electrons of 12 semiconductors and 13% off for the holes of nine, which were mostly too light."}, "notes": ["A carrier's mass is the harmonic mean over directions.", "The distance to the next band is the least at one k-point, among the states within 0.1 eV of the edge.", "The remaining notes are on the crystal's structure and ground state.", "The gap in r²SCAN is typically 20 to 30% too narrow, by our tests."], "values": {"electron_mass_mₑ": 0.65, "electron_masses_by_direction_mₑ": {"in the ab plane": 0.48, "along c": 2.3}, "electron_density_of_states_mass_mₑ": 2.0, "effective_density_of_conduction_states_at_300_K_per_cm3": 7e+19, "conduction_bottom_at": "M", "distance_to_the_next_conduction_band_eV": 0.07, "hole_mass_mₑ": 0.91, "hole_masses_by_direction_mₑ": {"in the ab plane": 0.66, "along c": 3.9}, "hole_density_of_states_mass_mₑ": 1.8, "effective_density_of_valence_states_at_300_K_per_cm3": 6.3e+19, "valence_top_at": "Γ", "distance_to_the_next_valence_band_eV": 0.0}, "structure": {"cell": {"a": 3.244, "c": 10.176}, "sites": [["Sc", "2b", "1/3", "2/3", 0], ["Al", "2a", 0, 0, 0.2167], ["C", "2b", "1/3", "2/3", 0.6381], ["O", "2a", 0, 0, 0.3932]], "relaxed_in": "r²SCAN", "starting_structure": "a calculated one from the Materials Project"}, "ground_state": {"method": "r²SCAN", "program": "dft", "energy_above_hull_meV_per_atom": 0, "magnetic_order": "none"}, "notes_on_the_results": {"notes": ["Two bands meet at the valence top."]}, "run_times": {"this_property": ["r²SCAN single point with band energies, 4 runs (8 atoms, 147 k-points): from 3 s (bands at 63 k-points) to 25 s (bands at 241 k-points) on 4 vCPUs, summing to 54 s.", "r²SCAN single point with band energies, 2 runs (8 atoms, 147 k-points, bands at 320 k-points): 4 to 5 s each on 16 vCPUs.", "BoltzTraP2, band interpolation and Boltzmann transport (8 atoms, 6 bands, 470 irreducible k-points): 29 s on 4 vCPUs (AMD EPYC).", "Together these used 7.9 vCPU-minutes."]}}